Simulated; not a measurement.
{"material": "ZrO2 with Y on 6.25% of the cation sites and compensating vacancies on 1.56% of the O sites, as a (111) film at +1% biaxial strain", "series": ["Fluorite oxides with 2 Y on cation sites and 1 anion vacancy, in a cell of 32 formula units, as a (111) film at +1% strain: the host changes", "ZrO2 with 2 X on cation sites and 1 anion vacancy, in a cell of 32 formula units, as a (111) film at +1% strain: the element X changes", "ZrO2 with 2 Y on cation sites and 1 anion vacancy, in a cell of 32 formula units, as a (111) film: the strain changes"], "method": "Plane-wave PAW DFT in our DFT code, with static nuclei, in a neutral periodic cell of 32 formula units, Zr30Y2O63. Structures were searched with the learned potential PET-MAD, which also proposed the steps, and relaxed on r²SCAN+rVV10's forces at the k-point (¼, ¼, ¼). Values in r²SCAN, PBEsol and LDA are each relaxed again in that functional, on its own lattice, and HSE06's are single points on the r²SCAN+rVV10 structures. Energies, gaps and charges are taken on four k-points that include Γ, after a search for lower electronic states, which also tries spin in the main method, and in the others if the gap is narrow. A gap is between the last filled and the first empty level there, a defect's included. The smooth cutoff is centred at 570 eV, or 510 eV in HSE06. The film is a bulk cell with no surfaces, whose plane is held at this strain from the same composition's stress-free polar phase (positive is tensile). It can stretch and shear out of that plane. The polar phase's long axis is a, its polar and spacer layers alternate along b, and its polar axis is c. Space groups are those of the pure oxides. The starting state was tested for a plateau by relaxing its atoms further, towards 0.001 eV/Å, and then its cell if they moved, and any fall of over 0.5 meV per formula unit was kept. The reversed states and any minimum on a route weren't tested so. The cations are in one fixed quasi-random arrangement. Coordinations are Hoppe's effective ones, with their weighted bond lengths. The dopants' and vacancies' sites aren't searched again in the reversed state, so it can differ in energy. Uniform reversal is a climbing elastic band on which the rows of anions along c are held in step, as is the ions' net shift along a and b. The atoms are otherwise free. A barrier is its top over the starting state. That top wasn't tested for a second unstable direction, so a lower way may lie beside it. The polarisation is half the charge that a reversal moves along c, by Berry phases. Those phases, and the images' and the reversed state's energies, are at (¼, ¼, ¼). The steepest slope is the field along c at which the band's own path would run downhill throughout. Nothing is relaxed in a field, so it only estimates the intrinsic coercive field. Real films switch by nuclei and moving walls, at lower fields. The free path holds no atoms, and its barrier depends on the cell's size. It was searched with PET-MAD, on which its way between the saddles rests. The other methods have only the saddle that is highest in the main one.", "known_errors": ["The checks against measurements give mean differences, for r²SCAN+rVV10 unless another method is named. Our marks were set beforehand. A value's is in brackets, and changes between compositions or stresses have to be within 50% of their size, with 80% going the right way.", "The polarisation by the tetragonal route, against spontaneous ones inferred from Y-doped HfO2 films: 12% off on 3 values (mark 20%). This met our marks.", "That polarisation, against √3 times the remanent one of (111) HfO2 films with Ce, Y or Zr: 2.1 times as large on 5 values (mark 20%); the changes are 46% off; 2 of 2 go the right way. This missed our marks. A remanent value counts only the part of a film that is polar and switches.", "The steepest slope of a uniform reversal's energy against its polarisation, on the route where it's least, against the coercive fields along c of (111) HfO2 films with Ce, Y or Zr: 7.7 times as large on 5 values (mark 50%). This missed our marks. Films switch by nuclei and moving walls.", "Barriers have no measured values. Other dopants weren't checked, nor the effects of vacancies or strain.", "VASP's r²SCAN+rVV10 differs by 4% on 22 barriers (of 74 meV per formula unit on average).", "In undoped crystals, on 24 barriers (of 106 meV per formula unit on average), the differences from the RPA are 5% for r²SCAN+rVV10, 7% for r²SCAN, 5% for PBEsol, 9% for LDA and 12% for HSE06.", "The free path is searched twice, the second time harder, and the lower sound one is kept. ", "Our DFT code warns that the Berry phases' mesh is coarse, but 2×2×4 k-points changed 15 polarisations by 0.3% at most.", "Another quasi-random arrangement of the dopants changed 48 uniform barriers by 11% on average, and 37 meV per formula unit at most."], "starting_state": {"r²SCAN+rVV10": {"a_b_c_A": [5.298, 5.097, 5.131], "angles_deg": [90.7, 90.7, 90.7], "volume_per_cation_site_A3": 34.64, "by_element": {"Y": {"coordination": 6.4, "bond_A": 2.269, "bader_charge_e": 2.24}, "Zr": {"coordination": 6.6, "bond_A": 2.149, "bader_charge_e": 2.69}, "O": {"coordination": 3.4, "bond_A": 2.153, "bader_charge_e": -1.35}}, "mean_anion_shifts_from_fluorite_A": {"tetragonal_along_a": 0.348, "polar_along_c": 0.257, "antipolar_along_c": 0.252}, "mean_stress_in_the_plane_GPa": 3.3}, "gap_eV": {"r²SCAN+rVV10": 3.77, "HSE06": 4.87}}, "uniform_reversal": {"by the tetragonal structure": {"motion": "The threefold oxygens go back through their fluorite sites, and the same layers end polar.", "barrier_meV_per_formula_unit": {"r²SCAN+rVV10": 27.9, "r²SCAN": 27.4, "PBEsol": 27.7, "HSE06": 27.5}, "polarisation_uC_per_cm2": {"r²SCAN+rVV10": 45.5, "r²SCAN": 43.6, "PBEsol": 46.5, "LDA": 48.1}, "steepest_slope_as_a_field_there_and_back_MV_per_cm": {"r²SCAN+rVV10": [6.8, 5.2], "r²SCAN": [6.6, 5.1], "PBEsol": [6.7, 5.4], "LDA": [7.2, 6.3]}, "reversed_state's_energy_meV_per_formula_unit": {"r²SCAN+rVV10": 12.8, "r²SCAN": 12.6, "PBEsol": 11.7, "LDA": 11.7}, "r²SCAN+rVV10": {"tetragonal_minimum": "yes", "polarisation_normal_to_the_film_uC_per_cm2": 26.2, "anions'_mean_travel_against_the_cations_A": 0.508, "effective_charge_of_an_anion_over_that_travel_e": -1.97, "images": {"charge_switched_uC_per_cm2": [0.0, 6.0, 12.2, 18.1, 22.5, 34.4, 45.1, 52.8, 61.5, 70.1, 77.7, 84.6, 91.1], "energy_meV_per_formula_unit": [0.0, 4.3, 13.1, 19.5, 20.9, 13.9, 7.9, 13.4, 23.2, 27.8, 24.2, 16.8, 12.8], "largest_force_left_eV_per_A": 0.03}}, "top": {"r²SCAN+rVV10": {"a_b_c_A": [5.28, 5.114, 5.112], "angles_deg": [90.7, 91.2, 90.7], "volume_per_cation_site_A3": 34.5, "by_element": {"Y": {"coordination": 6.7, "bond_A": 2.268, "bader_charge_e": 2.25}, "Zr": {"coordination": 6.3, "bond_A": 2.139, "bader_charge_e": 2.69}, "O": {"coordination": 3.2, "bond_A": 2.146, "bader_charge_e": -1.35}}, "mean_anion_shifts_from_fluorite_A": {"tetragonal_along_a": 0.304, "polar_along_c": -0.128, "antipolar_along_c": -0.109}, "mean_stress_in_the_plane_GPa": 1.9}, "gap_eV": {"r²SCAN+rVV10": 4.05, "HSE06": 5.15}}}, "with the layers changing roles": {"motion": "The spacer layers turn polar as the polar ones turn into spacers. Halfway is the Pbcn structure, or the tetragonal one where the antipolar shift vanishes.", "barrier_meV_per_formula_unit": {"r²SCAN+rVV10": 26.9, "r²SCAN": 25.4, "PBEsol": 26.4, "HSE06": 24.9}, "polarisation_uC_per_cm2": {"r²SCAN+rVV10": 44.8, "r²SCAN": 42.6, "PBEsol": 45.6, "LDA": 47.4}, "steepest_slope_as_a_field_there_and_back_MV_per_cm": {"r²SCAN+rVV10": [6.6], "r²SCAN": [6.4, 4.7], "PBEsol": [6.6, 4.6], "LDA": [6.5, 5.3]}, "reversed_state's_energy_meV_per_formula_unit": {"r²SCAN+rVV10": 13.6, "r²SCAN": 12.4, "PBEsol": 13.6, "LDA": 15.1}, "antipolar_shift_near_halfway_A": {"r²SCAN+rVV10": 0.03, "r²SCAN": 0.03, "PBEsol": 0.03, "LDA": 0.02}, "r²SCAN+rVV10": {"polarisation_normal_to_the_film_uC_per_cm2": 25.7, "anions'_mean_travel_against_the_cations_A": 0.5, "effective_charge_of_an_anion_over_that_travel_e": -1.97, "images": {"charge_switched_uC_per_cm2": [0.0, 3.5, 6.4, 10.8, 16.4, 24.4, 28.2, 34.8, 42.4, 51.8, 58.2, 64.3, 69.9, 75.1, 80.2, 84.9, 89.5], "energy_meV_per_formula_unit": [0.0, 1.4, 4.4, 10.4, 17.8, 22.4, 21.9, 18.0, 13.6, 15.1, 20.7, 25.4, 26.9, 20.5, 15.8, 13.6], "largest_force_left_eV_per_A": 0.06}}, "top": {"r²SCAN+rVV10": {"a_b_c_A": [5.269, 5.126, 5.111], "angles_deg": [90.6, 91.3, 90.7], "volume_per_cation_site_A3": 34.49, "by_element": {"Y": {"coordination": 6.6, "bond_A": 2.271, "bader_charge_e": 2.24}, "Zr": {"coordination": 6.3, "bond_A": 2.138, "bader_charge_e": 2.69}, "O": {"coordination": 3.2, "bond_A": 2.145, "bader_charge_e": -1.35}}, "mean_anion_shifts_from_fluorite_A": {"tetragonal_along_a": 0.305, "polar_along_c": -0.126, "antipolar_along_c": 0.126}, "mean_stress_in_the_plane_GPa": 1.4}, "gap_eV": {"r²SCAN+rVV10": 4.01, "HSE06": 5.12}}}, "across the cation planes": {"motion": "The threefold oxygens go on through a plane of cations, by the Pbcm structure. That moves charge the opposite way to the other two routes.", "barrier_meV_per_formula_unit": {"r²SCAN+rVV10": 141.2, "r²SCAN": 151.3, "PBEsol": 142.8, "LDA": 144.0, "HSE06": 170.2}, "polarisation_uC_per_cm2": {"r²SCAN+rVV10": 68.1, "r²SCAN": 69.4, "PBEsol": 67.8, "LDA": 68.1}, "steepest_slope_as_a_field_there_and_back_MV_per_cm": {"r²SCAN+rVV10": [16.4, 15.0], "r²SCAN": [16.9, 15.7], "PBEsol": [16.7, 15.5], "LDA": [17.5, 16.4]}, "reversed_state's_energy_meV_per_formula_unit": {"r²SCAN+rVV10": 0.0, "r²SCAN": 0.0, "PBEsol": -0.3, "LDA": -0.4}, "r²SCAN+rVV10": {"polarisation_normal_to_the_film_uC_per_cm2": 39.1, "anions'_mean_travel_against_the_cations_A": 0.744, "effective_charge_of_an_anion_over_that_travel_e": -2.01, "images": {"charge_switched_uC_per_cm2": [0.0, 7.9, 17.9, 31.1, 47.8, 66.4, 85.5, 102.6, 116.9, 127.9, 136.1], "energy_meV_per_formula_unit": [0.0, 7.1, 32.9, 78.7, 122.8, 140.9, 123.6, 82.5, 36.9, 8.0, 0.0], "largest_force_left_eV_per_A": 0.07}}, "top": {"r²SCAN+rVV10": {"a_b_c_A": [5.343, 5.041, 5.066], "angles_deg": [92.1, 90.9, 90.8], "volume_per_cation_site_A3": 34.08, "by_element": {"Y": {"coordination": 6.1, "bond_A": 2.274, "bader_charge_e": 2.24}, "Zr": {"coordination": 6.0, "bond_A": 2.132, "bader_charge_e": 2.67}, "O": {"bond_A": 2.125, "bader_charge_e": -1.34}}, "mean_anion_shifts_from_fluorite_A": {"tetragonal_along_a": 0.35, "polar_along_c": 0.613, "antipolar_along_c": 0.611}, "mean_stress_in_the_plane_GPa": 4.5}, "gap_eV": {"r²SCAN+rVV10": 3.73, "HSE06": 4.76}}}}, "easiest_uniform_route": {"r²SCAN+rVV10": "with the layers changing roles or by the tetragonal structure (within 2 meV)", "r²SCAN": "with the layers changing roles or by the tetragonal structure (within 2 meV)", "PBEsol": "with the layers changing roles or by the tetragonal structure (within 2 meV)", "HSE06": "with the layers changing roles"}, "lowest_free_path_found": {"search": "PET-MAD relaxed 14 paths, towards 3 reversed states. The one that was kept, by its r²SCAN+rVV10 top, began as the route with the layers changing roles, taken as a moving front. It has 2 high summits in PET-MAD, of which r²SCAN+rVV10 refined 1.", "barrier_meV_per_formula_unit": {"r²SCAN+rVV10": 21.9, "r²SCAN": 20.7, "PBEsol": 20.9, "LDA": 19.7, "HSE06": 19.2}, "r²SCAN+rVV10": {"barrier_eV_per_cell": 0.7, "barrier_over_the_lowest_uniform_one": 0.81, "rows_of_oxygen_at_the_top": {"under a fifth of the way": 0, "on their way": 8, "over four fifths of the way": 8}}, "top": {"r²SCAN+rVV10": {"a_b_c_A": [5.262, 5.128, 5.112], "angles_deg": [90.6, 91.4, 90.8], "volume_per_cation_site_A3": 34.47, "by_element": {"Y": {"coordination": 6.7, "bond_A": 2.279, "bader_charge_e": 2.25}, "Zr": {"coordination": 6.4, "bond_A": 2.139, "bader_charge_e": 2.69}, "O": {"coordination": 3.3, "bond_A": 2.146, "bader_charge_e": -1.35}}, "mean_anion_shifts_from_fluorite_A": {"tetragonal_along_a": 0.308, "polar_along_c": -0.129, "antipolar_along_c": 0.139}, "mean_stress_in_the_plane_GPa": 1.1}, "gap_eV": {"r²SCAN+rVV10": 4.04, "HSE06": 5.16}}}, "changes": {"from": "ZrO2 with Y on 6.25% of the cation sites and compensating vacancies on 1.56% of the O sites, as a (111) film at 0% biaxial strain", "the barrier to uniform reversal by the tetragonal structure, in meV per formula unit": {"r²SCAN+rVV10": -4.3, "r²SCAN": -4.5, "PBEsol": -4.0, "HSE06": -4.1, "methods_agree_on_the_sign": "yes"}, "the barrier to uniform reversal with the layers changing roles, in meV per formula unit": {"r²SCAN+rVV10": -6.0, "r²SCAN": -6.7, "PBEsol": -6.0, "HSE06": -6.9, "methods_agree_on_the_sign": "yes"}, "the barrier to uniform reversal across the cation planes, in meV per formula unit": {"r²SCAN+rVV10": 6.4, "r²SCAN": 5.8, "PBEsol": 5.4, "LDA": 6.7, "HSE06": 5.3, "methods_agree_on_the_sign": "yes"}, "the barrier on the lowest free path found, in meV per formula unit": {"r²SCAN+rVV10": -6.7, "r²SCAN": -7.9, "PBEsol": -7.0, "LDA": -4.4, "HSE06": -8.9, "methods_agree_on_the_sign": "yes", "note": "The two paths lead to different reversed states, by different routes, which the methods can rank differently."}, "the polarisation that reverses by the tetragonal structure, in μC/cm²": {"r²SCAN+rVV10": -2.5, "r²SCAN": -2.6, "PBEsol": -2.3, "LDA": -2.2, "methods_agree_on_the_sign": "yes"}, "the polarisation that reverses across the cation planes, in μC/cm²": {"r²SCAN+rVV10": 1.5, "r²SCAN": 1.6, "PBEsol": 1.4, "LDA": 1.3, "methods_agree_on_the_sign": "yes"}}, "r²SCAN+rVV10_structure_at_the_top_with_the_layers_changing_roles": {"cell_A": [[10.537, -0.004, -0.104], [-0.13, 10.251, -0.104], [-0.13, -0.004, 10.221]], "fractional_positions": {"Y": "0.0021 0.9952 0.0274; 0.2387 0.5016 0.2760", "Zr": "0.0103 0.9969 0.5264; 0.9908 0.2549 0.2782; 0.9939 0.2580 0.7767; 0.0063 0.5004 0.0231; 0.0139 0.4926 0.5257; 0.9891 0.7551 0.2779; 0.9921 0.7520 0.7738; 0.2382 0.9929 0.2819; 0.2408 0.9875 0.7747; 0.2381 0.2298 0.0037; 0.2611 0.2519 0.5231; 0.2412 0.4958 0.7789; 0.2561 0.7573 0.0304; 0.2613 0.7517 0.5248; 0.5040 0.0105 0.0270; 0.5134 0.9982 0.5311; 0.5014 0.2465 0.2802; 0.4918 0.2612 0.7822; 0.5103 0.5176 0.0127; 0.5102 0.4975 0.5239; 0.4926 0.7598 0.2800; 0.4893 0.7626 0.7788; 0.7413 0.9966 0.2748; 0.7450 0.9885 0.7760; 0.7593 0.2456 0.0171; 0.7608 0.2508 0.5246; 0.7338 0.4969 0.2718; 0.7447 0.4919 0.7719; 0.7593 0.7511 0.0174; 0.7603 0.7497 0.5211", "O": "0.1623 0.1085 0.1340; 0.0843 0.1082 0.3760; 0.1747 0.1053 0.6231; 0.1047 0.1217 0.8797; 0.1034 0.3617 0.1435; 0.1403 0.3613 0.4056; 0.1075 0.3653 0.6515; 0.1399 0.3691 0.8970; 0.1605 0.6069 0.1088; 0.0847 0.6134 0.3793; 0.1728 0.6072 0.6254; 0.0841 0.6032 0.8652; 0.1096 0.8560 0.1559; 0.1444 0.8685 0.4057; 0.1043 0.8670 0.6511; 0.1428 0.8614 0.8963; 0.4049 0.1681 0.1183; 0.3390 0.1426 0.3743; 0.4263 0.1461 0.6252; 0.3471 0.1327 0.8714; 0.3978 0.3844 0.3859; 0.3568 0.3861 0.6503; 0.3857 0.3816 0.9155; 0.4070 0.6358 0.1311; 0.3414 0.6548 0.3788; 0.4236 0.6435 0.6253; 0.3443 0.6390 0.8794; 0.3535 0.8921 0.1500; 0.3966 0.8914 0.4009; 0.3578 0.8843 0.6519; 0.3910 0.8862 0.9027; 0.6508 0.1283 0.1381; 0.5907 0.1065 0.3815; 0.6757 0.1031 0.6249; 0.5967 0.1229 0.8826; 0.5678 0.3897 0.1535; 0.6477 0.3628 0.3950; 0.6049 0.3618 0.6457; 0.6405 0.3762 0.8985; 0.6603 0.6213 0.1257; 0.5842 0.6103 0.3756; 0.6732 0.6003 0.6183; 0.5975 0.6234 0.8716; 0.5952 0.8827 0.1518; 0.6461 0.8654 0.3985; 0.6069 0.8628 0.6510; 0.6384 0.8767 0.9040; 0.8993 0.1462 0.1333; 0.8373 0.1401 0.3794; 0.9231 0.1431 0.6255; 0.8469 0.1311 0.8785; 0.8395 0.3879 0.1444; 0.8940 0.3858 0.3983; 0.8586 0.3822 0.6505; 0.8911 0.3755 0.8994; 0.9143 0.6435 0.1220; 0.8312 0.6433 0.3678; 0.9196 0.6415 0.6185; 0.8420 0.6299 0.8775; 0.8465 0.8802 0.1511; 0.8944 0.8845 0.3994; 0.8556 0.8832 0.6468; 0.8848 0.8709 0.8923"}}, "run_times": ["tighter r²SCAN+rVV10 relaxations of the phases in our DFT code, 6 runs (95 atoms): 43 to 179 s each on 8 vCPUs (AMD EPYC, Intel Xeon).", "one route's r²SCAN+rVV10 relaxations and elastic bands in our DFT code, with starts and steps from PET-MAD, 3 runs (95 atoms): 557 to 1,517 s each on 8 vCPUs (AMD EPYC, Intel Xeon).", "a search for paths with PET-MAD, and its r²SCAN+rVV10 saddles in our DFT code, 2 runs (95 atoms): 796 to 1,309 s each on 16 vCPUs (AMD EPYC, Intel Xeon).", "r²SCAN+rVV10 single points in our DFT code, with a search for lower electronic states and Bader charges (95 atoms): 1,814 s on 8 vCPUs (Intel Xeon).", "the phases, bands and saddle relaxed again in r²SCAN, in our DFT code, with steps from PET-MAD (95 atoms): 1,706 s on 8 vCPUs (Intel Xeon).", "tighter r²SCAN relaxations of the phases in our DFT code (95 atoms): 675 s on 8 vCPUs (Intel Xeon).", "r²SCAN single points in our DFT code, with a search for lower electronic states (95 atoms): 591 s on 8 vCPUs (AMD EPYC).", "the phases, bands and saddle relaxed again in PBEsol, in our DFT code, with steps from PET-MAD (95 atoms): 1,714 s on 8 vCPUs (Intel Xeon).", "tighter PBEsol relaxations of the phases in our DFT code (95 atoms): 286 s on 8 vCPUs (Intel Xeon).", "PBEsol single points in our DFT code, with a search for lower electronic states (95 atoms): 410 s on 8 vCPUs (Intel Xeon).", "the phases, bands and saddle relaxed again in LDA, in our DFT code, with steps from PET-MAD (95 atoms): 1,172 s on 8 vCPUs (AMD EPYC).", "tighter LDA relaxations of the phases in our DFT code (95 atoms): 416 s on 8 vCPUs (Intel Xeon).", "LDA single points in our DFT code, with a search for lower electronic states (95 atoms): 316 s on 8 vCPUs (Intel Xeon).", "HSE06 single points in our DFT code, with a search for lower electronic states (95 atoms): 5,213 s on 16 vCPUs (Intel Xeon).", "r²SCAN+rVV10 single points in our DFT code, with a search for lower electronic states and Berry phases (95 atoms): 1,701 s on 8 vCPUs (AMD EPYC).", "r²SCAN single points in our DFT code, with a search for lower electronic states and Berry phases (95 atoms): 1,447 s on 8 vCPUs (AMD EPYC).", "PBEsol single points in our DFT code, with a search for lower electronic states and Berry phases (95 atoms): 719 s on 8 vCPUs (Intel Xeon).", "LDA single points in our DFT code, with a search for lower electronic states and Berry phases (95 atoms): 1,062 s on 8 vCPUs (Intel Xeon)."]}